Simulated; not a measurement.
{"formula": "RbTl3Mn2Cl9", "space_group": "P-3m1", "property": "relaxed structure and formation energy", "method": {"name": "r²SCAN+U+rVV10 (U = 1.7 eV on Mn)", "program": "our DFT code", "known_error": "On oxides and halides with a U in our tests, it missed measured formation enthalpies by 0.03 eV per atom and volumes by 2% on average. Its competing phases and elements may have used any of our builds. Put on one zero, their energies agreed within 0.13 meV per atom in nine of ten, but about one magnetic run in fifty ended in another state."}, "notes": ["A learned potential took the relaxation's first steps, and DFT finished it. No distortion of lower symmetry was looked for, except any that an order of spins or orbitals brings, so the crystal may be unstable against one.", "The values with spin–orbit coupling rest on a further run, with no atom moved and the spins started along c. All the others leave it out. In our tests on six compounds, our DFT code and VASP differed by 0.01 eV per atom on average in the coupling's effect on the formation energy.", "The hull is built from a list of measured and predicted phases of these elements, in the same method. Most of those were relaxed by a learned potential and then loosely by DFT, which in a few left the potential's cell as it was.", "The energies of the metals with a U, and of O₂, F₂ and Cl₂, each have a shift that is fitted to measured formation enthalpies.", "The states at the Fermi level are averaged over about 0.1 eV.", "A label such as Tl1 counts that element's sites, in the structure's order.", "The formation energy is relative to bcc Rb, hcp Tl, Mn's fitted energy and Cl₂'s fitted energy.", "Our list of phases has no other structure of this formula, so none was compared.", "r²SCAN+U+rVV10 can choose the wrong magnetic order, or give one to a crystal that really has none."], "caution": "Some of these results are doubtful; see the notes after them.", "values": {"formation_energy_eV_per_atom": -1.412, "energy_above_hull_meV_per_atom": 86, "band_gap_eV": 0.0, "states_at_fermi_level_per_eV_per_atom": 0.15, "unenhanced_sommerfeld_coefficient_mJ_per_K2_per_mol_of_atoms": 0.35, "density_g_per_cm3": 4.22, "volume_Å3_per_atom": 29.59, "magnetic_order": "ferromagnetic", "kind_of_order_is_decided_in_this_method": false, "net_moment_μB_per_formula_unit": 9.0, "formation_energy_with_spin_orbit_eV_per_atom": -1.373, "band_gap_with_spin_orbit_eV": 0.0, "states_at_fermi_level_with_spin_orbit_per_eV_per_atom": 0.15, "dimensions_of_bonding": 3, "is_polar": false, "nearest_neighbours_Å": {"Mn–Cl": 2.36, "Rb–Cl": 3.19, "Tl–Cl": 3.24}, "neighbours": {"Rb": "6 Cl at 3.19 Å", "Tl1": "12 Cl (6 at 3.44 and 6 at 3.48 Å) [TlCl₁₂ cuboctahedron]", "Tl2": "9 Cl (3 at 3.24 and 6 at 3.49 Å)", "Mn": "6 Cl (3 at 2.36 and 3 at 2.56 Å) [MnCl₆ octahedron, angles 86 to 96°]", "Cl1": "2 Mn at 2.56 Å (180° apart) and 4 Tl (2 at 3.24 and 2 at 3.48 Å)", "Cl2": "1 Mn at 2.36 Å, 1 Rb at 3.19 Å and 3 Tl (1 at 3.44 and 2 at 3.49 Å)"}, "lowest_mixture_of_other_formulas": [{"formula": "Tl2Cl3", "space_group": "Pnma", "share_of_atoms": 0.333, "formation_energy_eV_per_atom": -1.08, "structure_is_from": "the Materials Project"}, {"formula": "RbMnCl3", "space_group": "P6_3/mmc", "share_of_atoms": 0.333, "formation_energy_eV_per_atom": -1.933, "structure_is_from": "the Materials Project"}, {"formula": "TlMnCl3", "space_group": "Pnma", "share_of_atoms": 0.333, "formation_energy_eV_per_atom": -1.48, "structure_is_from": "the Materials Project"}], "energy_above_that_mixture_meV_per_atom": 86}, "structure": {"cell": {"a": 6.968, "c": 10.555}, "sites": [["Rb", "1a", 0, 0, 0], ["Tl", "1b", 0, 0, 0.5], ["Tl", "2d", "1/3", "2/3", 0.2594], ["Mn", "2d", "1/3", "2/3", 0.6494], ["Cl", "3f", 0.5, 0, 0.5], ["Cl", "6i", 0.1661, 0.8339, 0.7653]], "relaxed_in": "r²SCAN+U+rVV10 (U = 1.7 eV on Mn)", "before_relaxation": {"source": "a calculated one from the Alexandria database", "space_group": "P-3m1", "cell": {"a": 7.111, "c": 10.608}, "sites": [["Rb", "1a", 0, 0, 0], ["Tl", "1b", 0, 0, 0.5], ["Tl", "2d", "1/3", "2/3", 0.2626], ["Mn", "2d", "1/3", "2/3", 0.6513], ["Cl", "3f", 0.5, 0, 0.5], ["Cl", "6i", 0.1701, 0.8299, 0.7654]]}}, "notes_on_the_results": {"notes": ["Through its 12 Cl, Tl1 shares faces with 6 Tl and 6 Mn, and corners with 6 Tl. Through its 9 Cl, Tl2 shares faces with 3 Tl and 4 Mn, and corners with 9 Tl. Through its 6 Cl, Mn shares faces with 7 Tl, and corners with 3 Mn (Mn–Cl–Mn 180°). That count leaves out Rb.", "The magnetic order is undecided, since the lowest states are too close to rank with confidence.", "The Mn ions lie on a symmetry axis and, by a rough count from the net moment, may have their d level partly filled, and no run started from a Jahn–Teller distortion that alternates from ion to ion. So r²SCAN+U+rVV10 could have missed a gap that needs such a distortion, or an order of the orbitals or charges.", "Occupations of the d shells' natural orbitals, out of 1 for each spin, with U = 1.7 eV on Mn: Mn, majority 1.00 × 3, 0.91 × 2 and minority 0.13 × 2, 0.04 × 3.", "The electrons with a U may settle in several states, and this is the lowest that a search found in this cell.", "Its Fermi level lies about 0.2 eV below a gap of about 2.9 eV, with 1 hole between them for every 15 atoms.", "The crystal comes out as a metal with its U, which suits insulators: a U favours moments, and an order of charges or orbitals that would open a gap can be missed."]}, "run_times": {"relaxation_and_ground_state": ["The learned potential PET-OMat, first guess at the structure, which DFT may not use (15 atoms): 10 s on 4 vCPUs (Intel Xeon).", "Our DFT code, r²SCAN+U+rVV10 single point, 4 runs (15 atoms, spin-polarised): from 17 s (18 k-points, light settings) to 48 s (36 k-points) on 4 vCPUs (Intel Xeon), summing to 1.7 min.", "Our DFT code, r²SCAN+U+rVV10 single point, 10 runs (spin-polarised, light settings): from 7 s (15 atoms, 72 k-points) to 91 s (60 atoms, 48 k-points) on 16 vCPUs, summing to 4.1 min.", "Our DFT code, r²SCAN+U+rVV10 search for the lowest filling of the orbitals, 2 runs (15 atoms, 9 k-points, spin-polarised, light settings): 28 to 29 s each on 4 vCPUs (Intel Xeon).", "Our DFT code, r²SCAN+U+rVV10 relaxation, 4 runs (spin-polarised): from 25 s (15 atoms, 240 k-points, 2 steps) to 40 s (30 atoms, 144 k-points, 2 steps) on 16 vCPUs (Intel Xeon), summing to 2.1 min.", "Our DFT code, r²SCAN+U+rVV10 single point with band energies, 2 runs (15 atoms, 288 k-points, spin-polarised): 25 s (bands at 8 k-points) and 30 s (bands at 69 k-points) on 16 vCPUs (Intel Xeon).", "Our DFT code, r²SCAN+U+rVV10 single point with density of states (15 atoms, 75 k-points, 600-point k-mesh for the density of states, spin-polarised): 20 s on 16 vCPUs (Intel Xeon).", "Our DFT code, r²SCAN+U+rVV10+SOC single point with density of states (15 atoms, 75 k-points, 600-point k-mesh for the density of states): 69 s on 16 vCPUs (Intel Xeon).", "Together these used 2.5 vCPU-hours."]}}